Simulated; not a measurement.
{"formula": "CsPbBr3", "space_group": "Pnma", "property": "relaxed structure and ground state", "method": {"name": "SCAN", "program": "VASP 6.6.1", "in_general": "The crystal is relaxed with density functional theory in VASP, a plane-wave PAW code, using SCAN, a meta-GGA functional, with spin. DFT starts from a learned potential's guess (PET-MAD or PET-OMat) where that lies near the starting structure, and from the starting structure too where the guess goes far. A few collinear magnetic orders are tried wherever a moment survives, and the relaxation keeps the starting symmetry unless such an order lowers it. All this is at 0 K, for perfectly ordered crystals, without zero-point energy, spin–orbit coupling, a Hubbard U or long-range dispersion forces. VASP gives the energies, forces and stresses, and our own optimiser moves the atoms and the cell, with the stress corrected for the finite cutoff.", "caveats": ["Spin–orbit coupling, which is left out, may narrow this gap. In our tests on 186 insulators with lead, pooled over methods from PBE and r²SCAN to hybrids and G₀W₀, it took 0.3 eV off the gap in the median, and up to 1.4."]}, "structure": {"cell": {"a": 8.423, "b": 11.766, "c": 8.076}, "sites": [["Cs", "4c", 0.0637, 0.25, 0.4805], ["Pb", "4a", 0, 0, 0], ["Br", "4c", 0.4935, 0.25, 0.5677], ["Br", "8d", 0.2019, 0.5353, 0.698]], "relaxed_in": "SCAN", "starting_structure": "a measured one from the Crystallography Open Database", "before_relaxation": {"space_group": "Pnma", "cell": {"a": 8.244, "b": 11.735, "c": 8.198}, "sites": [["Cs", "4c", 0.031, 0.25, 0.493], ["Pb", "4a", 0, 0, 0], ["Br", "4c", 0.4963, 0.25, 0.5455], ["Br", "8d", 0.2065, 0.5239, 0.7061]]}}, "values": {"volume_Å3_per_atom": 40.01, "density_g_per_cm3": 4.81, "formation_energy_eV_per_atom": -1.431, "band_gap_eV": 2.29, "least_direct_gap_eV": 2.29, "magnetic_order": "none"}, "measured": ["Measured at an unlisted temperature: a = 8.244 Å, b = 11.735 Å and c = 8.198 Å (Stoumpos et al., Crystal Growth & Design, 2013; COD 4510745). The relaxed volume is 0.9% larger. In the measured cell, the relaxed fractional coordinates put every atom within 0.29 Å of its measured place."], "notes_on_the_results": {"notes": ["Relaxed CsPbBr₃: space group Pnma, 20 atoms in the primitive cell, 40.01 Å³ per atom, 4.81 g/cm³", "Neighbours: Cs has 9 Br (8 at 3.67 to 3.96 and 1 at 4.47 Å) [1 more Br at 4.85 Å]. Pb has 6 Br (2 at 2.99, 2 at 3.00 and 2 at 3.01 Å) [PbBr₆ octahedron]. Br1 has 2 Pb at 2.99 Å (159° apart) and 3 Cs (1 at 3.69, 1 at 3.70 and 1 at 4.47 Å). Br2 has 2 Pb at 3.00 and 3.01 Å (152° apart) and 3 Cs (1 at 3.67, 1 at 3.94 and 1 at 3.96 Å).", "DFT ends in this structure both from the starting structure and from a learned potential's guess.", "Formation energy: −1.431 eV per atom, from bcc Cs (space group Im-3m), fcc Pb (space group Fm-3m) and solid Br₂ (space group Cmce).", "Magnetism: no moments survive from a start with parallel spins.", "Band gap (SCAN): 2.29 eV, direct, at Γ. Spin–orbit coupling, which is left out, may narrow this gap. In our tests on 186 insulators with lead, pooled over methods from PBE and r²SCAN to hybrids and G₀W₀, it took 0.3 eV off the gap in the median, and up to 1.4."]}, "run_times": {"this_calculation": ["VASP, SCAN single point, 2 runs (20 atoms, 8 k-points, spin-polarised, light settings): 9.1 to 9.6 min each on 4 vCPUs (Intel Xeon).", "The learned potential PET-OMat, finite-difference Hessian to precondition DFT's relaxation, 3 runs (20 atoms): 8 to 10 s each on 4 vCPUs, summing to 28 s.", "VASP, SCAN relaxation, 3 runs (20 atoms): from 6.8 min (24 k-points, 3 steps) to 9.6 min (4 k-points, 6 steps) on 16 vCPUs, summing to 26 min.", "VASP, SCAN single point with band energies (20 atoms, 18 k-points, bands at 51 k-points): 12 min on 16 vCPUs (AMD EPYC).", "Together these used 11 vCPU-hours."]}}